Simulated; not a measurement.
{"formula": "ZnBe3Te4", "space_group": "P-43m", "property": "infrared spectrum", "method": {"name": "r²SCAN, from the harmonic vibrations at Γ and the Born charges", "program": "dft", "known_error": "In our tests of r²SCAN on 200 measured infrared and Raman lines of 41 crystals, half of the frequencies were within 1.6% and nine in ten within 7%, soft ones worst, but no intensity was compared with a measurement."}, "notes": ["By symmetry, the optical modes are A1 + E, seen in Raman spectra alone; 4T2, seen in both Raman and infrared spectra; and 2T1, seen in neither.", "Only a few kinds of bond are examined in naming a mode's motion, so it may also stretch others.", "The lines are at their harmonic, transverse frequencies. Stability away from Γ wasn't calculated. Intensities are areas, averaged over directions and for a mole of the formula as it's written. A relative one has the largest as 100, and is null where symmetry forbids the line. Only the main shares of the kinetic energy are given.", "The values leave out spin–orbit coupling.", "The remaining notes are on the crystal's structure and ground state.", "The gap in r²SCAN is typically 20 to 30% too narrow, by our tests.", "With spin–orbit coupling a gap in r²SCAN is usually too narrow, so it needn't be nearer the real one than the gap without."], "structure": {"cell": {"a": 5.777}, "sites": [["Zn", "1a", 0, 0, 0], ["Be", "3c", 0, 0.5, 0.5], ["Te", "4e", 0.2595, 0.2595, 0.2595]], "relaxed_in": "r²SCAN", "starting_structure": "a calculated one, made by putting other elements into a structure from the Materials Project or the Crystallography Open Database and relaxing it with the learned potential PET-OMat"}, "values": {"infrared_active_lines": 4, "strongest_line_cm-1": 420, "its_intensity_km_per_mol": 2285, "total_intensity_km_per_mol": 2719, "highest_polar_longitudinal_frequency_cm-1": 498, "lines": [{"frequency_cm-1": 81, "symmetry": "T2", "relative_intensity": 0, "raman_active": true, "kinetic_energy": "Te 72%, Zn 26%"}, {"frequency_cm-1": 97, "symmetry": "T1", "relative_intensity": null, "raman_active": false, "kinetic_energy": "Te 95%"}, {"frequency_cm-1": 150, "symmetry": "E", "relative_intensity": null, "raman_active": true, "kinetic_energy": "Te 100%"}, {"frequency_cm-1": 165, "symmetry": "A1", "relative_intensity": null, "raman_active": true, "kinetic_energy": "Te 100%"}, {"frequency_cm-1": 198, "symmetry": "T2", "relative_intensity": 7, "raman_active": true, "kinetic_energy": "Zn 63%, Te 37%", "motion": "stretches Zn–Te"}, {"frequency_cm-1": 378, "symmetry": "T1", "relative_intensity": null, "raman_active": false, "kinetic_energy": "Be 95%", "motion": "stretches Be–Te"}, {"frequency_cm-1": 420, "symmetry": "T2", "relative_intensity": 100, "raman_active": true, "kinetic_energy": "Be 94%", "motion": "stretches Be–Te"}, {"frequency_cm-1": 492, "symmetry": "T2", "relative_intensity": 12, "raman_active": true, "kinetic_energy": "Be 99%", "motion": "stretches Be–Te"}]}, "ground_state": {"method": "r²SCAN", "program": "dft", "energy_above_hull_meV_per_atom": 17, "magnetic_order": "none"}, "notes_on_the_results": {"notes": ["The Born charges, as means over directions and each element's atoms, are 1.84 for Zn, 1.54 for Be and −1.62 for Te. A flat surface's strongest phonon polariton, at which the permittivity is −1, lies at 447 cm⁻¹."]}, "run_times": {"this_property": ["r²SCAN DFPT Γ-point phonons, permittivity and Born charges with their ground state (8 atoms, 5×5×5 k-mesh, further k-points of its own for the field's response): 18 s on 16 vCPUs (AMD EPYC)."]}}